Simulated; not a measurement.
{"formula": "In6IrO12", "space_group": "R-3", "property": "Raman spectrum", "method": {"name": "harmonic modes at Γ, from force constants by displacements in r²SCAN, and Raman tensors by perturbation theory in PBEsol, with Placzek's formula for a powder's areas at 532 nm and 300 K, off resonance", "program": "The DFT code, with our own scripts for the modes, their symmetries and their areas", "known_error": "In our tests on 11 magnets with a gap, ten of them with a U, half of 62 measured Raman lines were met within 1.2%, and nine in ten within 3.8%."}, "notes": ["Strongest means of largest area. Widths aren't calculated, and a narrow line may stand taller.", "At third order the DFT code takes a magnet only in a GGA without a U, whose gap is usually far too narrow, and the response may then be several times too large. So the lines' areas, the permittivity and any longitudinal frequency are unsettled, and nothing that rests on them counts as a value.", "Only a few kinds of bond are examined in naming a mode's motion, so it may also stretch others.", "The magnetic order has less symmetry than the atoms, and the modes are averaged over its domains, so any splitting that it causes is left out.", "Scattering by magnons is left out.", "The values leave out spin–orbit coupling.", "The remaining notes are on the crystal's structure and ground state.", "With spin–orbit coupling a gap in r²SCAN is usually too narrow, so it needn't be nearer the real one than the gap without.", "The magnetic orders were compared without spin–orbit coupling, which is strong on Ir, and can change which is lowest.", "r²SCAN can choose the wrong magnetic order, or give one to a crystal that really has none."], "caution": "Some of these results are doubtful; see the notes after them.", "values": {"lines_allowed_by_symmetry": 18, "strongest_line_cm-1": null, "strongest_line_percent_of_area": null, "strongest_line_efficiency_1e-9_per_cm_per_sr": null, "total_efficiency_1e-9_per_cm_per_sr": null, "lines": [{"frequency_cm-1": 94, "symmetry": "Eg", "area_percent_of_strongest": null, "kinetic_energy_and_motion": "In 90%"}, {"frequency_cm-1": 116, "symmetry": "Ag", "area_percent_of_strongest": null, "kinetic_energy_and_motion": "In 68%, O 32%"}, {"frequency_cm-1": 128, "symmetry": "Ag", "area_percent_of_strongest": null, "kinetic_energy_and_motion": "In 97%"}, {"frequency_cm-1": 133, "symmetry": "Eg", "area_percent_of_strongest": null, "kinetic_energy_and_motion": "In 90%"}, {"frequency_cm-1": 176, "symmetry": "Ag", "area_percent_of_strongest": null, "kinetic_energy_and_motion": "In 86%"}, {"frequency_cm-1": 199, "symmetry": "Eg", "area_percent_of_strongest": null, "kinetic_energy_and_motion": "O 53%, In 47%"}, {"frequency_cm-1": 223, "symmetry": "Ag", "area_percent_of_strongest": null, "kinetic_energy_and_motion": "O 60%, In 40%"}, {"frequency_cm-1": 263, "symmetry": "Eg", "area_percent_of_strongest": null, "kinetic_energy_and_motion": "In 58%, O 42%"}, {"frequency_cm-1": 327, "symmetry": "Eg", "area_percent_of_strongest": null, "kinetic_energy_and_motion": "O 97%"}, {"frequency_cm-1": 329, "symmetry": "Ag", "area_percent_of_strongest": null, "kinetic_energy_and_motion": "O 100%"}, {"frequency_cm-1": 401, "symmetry": "Eg", "area_percent_of_strongest": null, "kinetic_energy_and_motion": "O 94%"}, {"frequency_cm-1": 439, "symmetry": "Ag", "area_percent_of_strongest": null, "kinetic_energy_and_motion": "O 99%"}, {"frequency_cm-1": 447, "symmetry": "Eg", "area_percent_of_strongest": null, "kinetic_energy_and_motion": "O 95%"}, {"frequency_cm-1": 490, "symmetry": "Ag", "area_percent_of_strongest": null, "kinetic_energy_and_motion": "O 100%"}, {"frequency_cm-1": 575, "symmetry": "Eg", "area_percent_of_strongest": null, "kinetic_energy_and_motion": "O 99%; stretches Ir–O"}, {"frequency_cm-1": 621, "symmetry": "Ag", "area_percent_of_strongest": null, "kinetic_energy_and_motion": "O 94%"}, {"frequency_cm-1": 665, "symmetry": "Eg", "area_percent_of_strongest": null, "kinetic_energy_and_motion": "O 99%"}, {"frequency_cm-1": 730, "symmetry": "Ag", "area_percent_of_strongest": null, "kinetic_energy_and_motion": "O 100%; stretches Ir–O"}], "optical_modes_by_where_symmetry_allows_them": {"Raman": "9Ag + 9Eg", "infrared": "9Au + 9Eu"}, "mean_electronic_permittivity_in_PBEsol": null}, "structure": {"cell": {"a": 9.476, "c": 8.977}, "sites": [["In", "18f", 0.0367, 0.2514, 0.6458], ["Ir", "3a", 0, 0, 0], ["O", "18f", 0.0224, 0.2201, 0.3956], ["O", "18f", 0.0252, 0.1834, 0.8849]], "relaxed_in": "r²SCAN", "starting_structure": "a calculated one from the Alexandria database"}, "ground_state": {"method": "r²SCAN", "program": "dft", "energy_above_hull_meV_per_atom": 22, "magnetic_order": "antiferromagnetic"}, "notes_on_the_results": {"notes": ["By the unsettled areas, the line of largest area, at 730 cm⁻¹ and of symmetry Ag, has an efficiency of 23550 × 10⁻⁹ per cm and steradian, and 37% of the area of all the lines. Together, they have 62882 × 10⁻⁹ per cm and steradian.", "In the vibration at 730 cm⁻¹, with the largest move of an atom taken as 0.1 Å, the first-order changes of length include +0.10 Å for Ir–O (1.93 Å long) and −0.08 to +0.01 Å for In–O (2.07 to 2.28 Å long, and changing most at 2.23).", "For the three strongest lines by the unsettled areas, the sites with at least 15% of the kinetic energy are: O2 (98%) in the Ag line at 730 cm⁻¹; O2 (66%) and O1 (33%) in the Ag line at 439 cm⁻¹; O1 (77%) and O2 (23%) in the Ag line at 329 cm⁻¹. An element's sites are numbered in the structure's order.", "With a least direct gap of only 0.40 eV in PBEsol, the Raman strengths are rough, and in our test a gap of 1.2 eV gave ZnO the wrong strongest line. They grow fast as a gap narrows, so any error in the gap shows in them, and a laser of 2.33 eV that is near the real gap, or above it, gives other strengths, by resonance.", "A separate calculation of its harmonic spectrum, by frozen waves, found no imaginary mode at its own wavevectors.", "The remaining notes are on the crystal's structure and ground state.", "The ground state's band edges weren't searched for again with spin–orbit coupling, so its gap with that may be too wide.", "Without a U, the gap in r²SCAN of a compound with moments on an open d shell can be several times too narrow."]}, "run_times": {"this_property": ["r²SCAN finite-difference Γ-point phonons with their ground state (38 atoms, 48 k-points, spin-polarised): 97 min on 16 vCPUs (AMD EPYC).", "PBEsol single point, 2 runs (38 atoms, spin-polarised): 11 s (24 k-points) and 28 s (80 k-points) on 16 vCPUs (AMD EPYC).", "PBEsol DFPT Raman tensors and χ⁽²⁾ with their ground state (38 atoms, 36 k-points, 288-point k-mesh for the field's response in a reduced basis, spin-polarised): 6.3 h on 32 vCPUs (Intel Xeon).", "PBEsol single point with band energies, 2 runs (38 atoms, 80 k-points, spin-polarised): 58 s (bands at 45 k-points) and 1.8 min (bands at 176 k-points) on 16 vCPUs (AMD EPYC).", "Together these used 228 vCPU-hours."]}}